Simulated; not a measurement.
{"formula": "C28H30O2S2", "space_group": "P-1", "property": "band gap", "method": {"name": "HSE06, without phonons or spin–orbit coupling, but for the values that name the coupling", "program": "dft", "known_error": ""}, "notes": ["Coordinates of k are in the reciprocal axes of the conventional cell."], "structure": {"cell": {"a": 4.988, "b": 7.679, "c": 15.224, "alpha": 88.31, "beta": 88.07, "gamma": 77.56}, "sites": [["C", "2i", 0.0224, 0.2652, 0.4724], ["C", "2i", 0.0519, 0.1723, 0.5589], ["C", "2i", 0.1375, 0.1668, 0.9562], ["C", "2i", 0.1344, 0.7482, 0.7892], ["C", "2i", 0.1389, 0.4568, 0.8728], ["C", "2i", 0.1802, 0.7601, 0.3902], ["C", "2i", 0.1642, 0.0111, 0.6878], ["C", "2i", 0.2478, 0.0422, 0.6031], ["C", "2i", 0.2515, 0.606, 0.522], ["C", "2i", 0.309, 0.297, 0.9218], ["C", "2i", 0.3085, 0.877, 0.7527], ["C", "2i", 0.3052, 0.591, 0.8395], ["C", "2i", 0.3716, 0.6225, 0.4379], ["C", "2i", 0.375, 0.4845, 0.5853], ["H", "2i", -0.0256, 0.2314, 1.0017], ["H", "2i", -0.0316, 0.8195, 0.8324], ["H", "2i", -0.0311, 0.5232, 0.9159], ["H", "2i", 0.0336, 0.7006, 0.7348], ["H", "2i", 0.0378, 0.1163, 0.9024], ["H", "2i", 0.0423, 0.4095, 0.8171], ["H", "2i", 0.2608, 0.052, 0.9908], ["H", "2i", 0.2756, 0.4736, 0.6491], ["H", "2i", 0.3811, 0.9429, 0.8074], ["H", "2i", 0.4018, 0.6397, 0.8949], ["H", "2i", 0.4098, 0.3445, 0.9764], ["H", "2i", 0.4425, 0.9696, 0.5763], ["H", "2i", 0.4754, 0.2288, 0.878], ["H", "2i", 0.4758, 0.5238, 0.7967], ["H", "2i", 0.492, 0.8022, 0.7186], ["O", "2i", 0.1821, 0.2471, 0.4095], ["S", "2i", 0.1602, 0.8565, 0.2881]], "relaxed_in": "r²SCAN+rVV10", "starting_structure": "a measured one from the Crystallography Open Database"}, "values": {"band_gap_eV": 1.36, "gap_type": "indirect", "valence_top_at": "zone-boundary point k = (0.5, 0, 0)", "conduction_bottom_at": "zone-boundary point k = (0.5, 0.5, 0)", "least_direct_gap_eV": 1.51, "least_direct_gap_at": "zone-boundary point k = (0.5, 0, 0)", "band_gap_with_spin_orbit_eV": 1.36}, "ground_state": {"method": "r²SCAN+rVV10", "program": "dft", "energy_above_hull_meV_per_atom": 138, "band_gap_eV": 0.73, "magnetic_order": "none"}, "notes_on_the_results": {"notes": ["Spin–orbit coupling doesn't change the gap in r²SCAN on this structure, and so is taken not to change HSE06's.", "The remaining notes are on the crystal's structure and ground state.", "Its volume ends 8% smaller than in the measured structure from which it began. The calculation leaves out thermal and zero-point expansion."]}, "run_times": {"this_property": ["HSE06 single point with band energies (62 atoms, 24 k-points, bands at 4 k-points): 26 s on 32 vCPUs (AMD EPYC).", "r²SCAN single point, 2 runs (62 atoms): 7 s (20 k-points) and 15 s (80 k-points) on 16 vCPUs (AMD EPYC).", "r²SCAN single point with band energies, 3 runs (62 atoms, 40 k-points): from 14 s (bands at 30 k-points) to 33 s (bands at 135 k-points) on 16 vCPUs (AMD EPYC), summing to 67 s.", "r²SCAN+SOC single point with band energies (62 atoms, 30 k-points, with a search for the band edges over many further k-points): 29 s on 16 vCPUs (AMD EPYC).", "Together these used 45 vCPU-minutes.", "Of these, the runs added for a study of the band edges with spin–orbit coupling (methods run: r²SCAN, r²SCAN+SOC) used 31 vCPU-minutes.", "A calculation may also rest on runs that weren't added for it."]}}